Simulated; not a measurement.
{"formula": "InP3O9", "space_group": "Cc", "property": "dielectric response", "method": {"name": "r²SCAN perturbation theory, at 0 K", "program": "dft", "known_error": "In our tests against measurements, in r²SCAN, electronic permittivities of main-group and closed-shell compounds were typically 4% too high (65 crystals), and static ones under 20 were 4% off (85, mostly measured at room temperature)."}, "notes": ["The indices and the reflectance, at normal incidence, hold well below the gap and above the vibrations, and the polarisability is by Clausius and Mossotti's relation. A single permittivity is a mean over directions, and the single index and the reflectance follow from the mean electronic permittivity. The principal indices are listed lowest first, and the birefringence is their spread.", "Tensors have x along a and y in the plane of a and b, and a Born tensor is that of the atom at its site's listed position, with a row for each direction of the field. An element's sites are numbered in the structure's order.", "The listed frequencies are harmonic, at Γ and transverse, with each degenerate set given once. Stability away from Γ wasn't calculated.", "The static permittivity is for a cell that keeps its shape, so it leaves out any part from a piezoelectric strain.", "The remaining notes are on the crystal's structure and ground state.", "The gap in r²SCAN is typically 20 to 30% too narrow, by our tests."], "values": {"static_permittivity": 5.51, "electronic_permittivity": 2.55, "ionic_permittivity": 2.96, "refractive_index": 1.6, "principal_refractive_indices": [1.586, 1.599, 1.607], "birefringence": 0.021, "reflectance_below_the_gap": 0.053, "electronic_polarisability_Å3_per_formula_unit": 14.1, "static_permittivity_tensor": [[5.46, 0, -0.03], [0, 5.77, 0], [-0.03, 0, 5.31]], "electronic_permittivity_tensor": [[2.57, 0, -0.02], [0, 2.56, 0], [-0.02, 0, 2.52]], "born_charges_e": [{"site": "In", "mean": 3.61, "tensor": [[3.7, 0.03, -0.32], [0.07, 3.61, -0.04], [0.38, -0.11, 3.54]]}, {"site": "P1", "mean": 3.76, "tensor": [[3.76, 0.68, 0.03], [-0.43, 3.65, -0.28], [-0.38, 0.1, 3.88]]}, {"site": "P2", "mean": 3.75, "tensor": [[3.72, -0.37, 0.19], [0.44, 4.13, 0.24], [-0.06, -0.24, 3.38]]}, {"site": "P3", "mean": 3.74, "tensor": [[3.85, -0.01, 0.38], [0.05, 3.62, -0.25], [-0.58, 0.57, 3.76]]}, {"site": "O1", "mean": -1.57, "tensor": [[-2.42, 0.21, 0.33], [0.4, -1.1, -0.1], [0.36, -0.13, -1.19]]}, {"site": "O2", "mean": -1.57, "tensor": [[-1.2, 0.03, 0.08], [-0.23, -1.7, 0.74], [0.24, 0.8, -1.81]]}, {"site": "O3", "mean": -1.58, "tensor": [[-1.36, -0.47, -0.43], [-0.42, -1.82, -0.7], [-0.43, -0.64, -1.55]]}, {"site": "O4", "mean": -1.8, "tensor": [[-2.05, -1.14, 0.41], [-1.1, -2.3, 0.41], [0.49, 0.49, -1.04]]}, {"site": "O5", "mean": -1.78, "tensor": [[-1.89, 1.22, 0.19], [1.08, -2.33, -0.26], [0.36, -0.4, -1.11]]}, {"site": "O6", "mean": -1.81, "tensor": [[-1.13, 0.23, -0.57], [0.36, -1.39, 0.96], [-0.54, 0.9, -2.91]]}, {"site": "O7", "mean": -1.58, "tensor": [[-1.43, -0.37, -0.65], [-0.54, -1.57, -0.71], [-0.55, -0.42, -1.75]]}, {"site": "O8", "mean": -1.59, "tensor": [[-1.16, -0.03, 0.02], [0.13, -1.59, -0.82], [0.24, -0.74, -2.02]]}, {"site": "O9", "mean": -1.59, "tensor": [[-2.38, -0.55, 0.34], [-0.53, -1.2, 0.16], [0.46, 0.1, -1.18]]}], "infrared_active_frequencies_cm-1": [76, 93, 94, 104, 108, 116, 120, 127, 132, 141, 141, 164, 167, 178, 199, 210, 218, 219, 243, 252, 255, 264, 276, 281, 291, 300, 304, 336, 346, 355, 361, 366, 377, 390, 396, 410, 431, 440, 459, 470, 474, 495, 499, 512, 521, 531, 535, 553, 556, 590, 593, 665, 697, 708, 736, 758, 783, 944, 989, 1010, 1046, 1087, 1098, 1117, 1118, 1129, 1162, 1169, 1201, 1219, 1225, 1237, 1254, 1258, 1328], "permittivity_that_each_adds": [0.01, 0.05, 0.01, 0.01, 0.04, 0.08, 0.04, 0.09, 0.03, 0.05, 0.0, 0.03, 0.24, 0.05, 0.03, 0.12, 0.07, 0.01, 0.13, 0.16, 0.07, 0.0, 0.11, 0.13, 0.0, 0.01, 0.0, 0.0, 0.01, 0.0, 0.0, 0.0, 0.01, 0.05, 0.04, 0.03, 0.01, 0.02, 0.01, 0.2, 0.0, 0.11, 0.02, 0.04, 0.01, 0.0, 0.1, 0.01, 0.0, 0.03, 0.0, 0.0, 0.02, 0.01, 0.01, 0.02, 0.0, 0.1, 0.02, 0.13, 0.01, 0.13, 0.03, 0.01, 0.0, 0.01, 0.0, 0.0, 0.0, 0.0, 0.0, 0.09, 0.03, 0.05, 0.0], "other_optical_frequencies_cm-1": [], "highest_polar_longitudinal_frequency_cm-1": 1330}, "structure": {"cell": {"a": 13.616, "b": 6.611, "c": 9.703, "beta": 127.56}, "sites": [["In", "4a", 0, 0.2352, 0], ["P", "4a", 0.1447, 0.1045, 0.8289], ["P", "4a", 0.2438, 0.4291, 0.7293], ["P", "4a", 0.355, 0.0835, 0.671], ["O", "4a", 0.0367, 0.1198, 0.831], ["O", "4a", 0.1359, 0.0478, 0.2086], ["O", "4a", 0.1605, 0.4167, 0.0973], ["O", "4a", 0.1685, 0.3211, 0.785], ["O", "4a", 0.2599, 0.2599, 0.6267], ["O", "4a", 0.27, 0.073, 0.0189], ["O", "4a", 0.3661, 0.4944, 0.8902], ["O", "4a", 0.397, 0.0142, 0.3372], ["O", "4a", 0.4523, 0.1621, 0.6598]], "relaxed_in": "r²SCAN", "starting_structure": "a calculated one from the Materials Project"}, "ground_state": {"method": "r²SCAN", "program": "dft", "energy_above_hull_meV_per_atom": 0, "magnetic_order": "none"}, "notes_on_the_results": {"notes": ["Of the 2.96 that the ions add to the mean permittivity, 0.24 comes from the vibration at 167 cm⁻¹ (kinetic energy 49% O and 46% In). The polar vibrations' mean frequency, weighted by what each adds and taken over inverse squares, is 236 cm⁻¹. That leaves out those under 108 cm⁻¹, which together add only 0.08.", "The lowest optical vibration's kinetic energy is 70% O, 19% In and 10% P, and the highest one's 59% O and 41% P."]}, "run_times": {"this_property": ["r²SCAN DFPT Γ-point phonons, permittivity and Born charges with their ground state (26 atoms, 36 k-points, further k-points of its own for the field's response): 65 s on 16 vCPUs (AMD EPYC)."]}}